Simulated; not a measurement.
{"formula": "CaNiCuZn", "space_group": "R3m", "property": "electric field gradients and quadrupole couplings", "method": {"name": "r²SCAN", "program": "our DFT code", "known_error": "In our tests on 74 crystals, 83 quadrupole couplings of various elements lay typically 10% from the measured ones, and within 25% four times in five, though small ones can be far off."}, "notes": ["The gradients are for atoms at rest. Vzz is the tensor's principal value of largest size. A coupling is the size of eQVzz/h, for the isotope's tabulated quadrupole moment Q (Stone, IAEA, INDC(NDS)-0833, 2021).", "The gradient at Ni is less sure than the known error says. In our repeats of gradients over 0.3 × 10²¹ V/m² that passed our other checks, our DFT code's and VASP's sizes differed by over a quarter at 17 of 48 sites of Ni and 12 of 44 of Ir, against 4% of all others."], "caution": "Some of these results are doubtful; see the notes after them.", "structure": {"cell": {"a": 4.144, "c": 14.684}, "sites": [["Ca", "3a", 0, 0, 0], ["Ni", "3a", 0, 0, 0.1887], ["Cu", "3a", 0, 0, 0.809], ["Zn", "3a", 0, 0, 0.5064]], "relaxed_in": "r²SCAN", "starting_structure": "a calculated one from the Alexandria database"}, "values": {"sites": {"Ca": {"Vzz_1e21_V_per_m2": -3.57, "asymmetry": 0.0, "isotope": "43Ca", "quadrupole_coupling_size_MHz": 3.52, "highest_NQR_line_MHz": 0.755}, "Ni": {"Vzz_1e21_V_per_m2": 3.12, "asymmetry": 0.0, "isotope": "61Ni", "quadrupole_coupling_size_MHz": 12.2, "highest_NQR_line_MHz": 6.11}, "Cu": {"Vzz_1e21_V_per_m2": 5.82, "asymmetry": 0.0, "Vzz_axis": "along c", "isotope": "63Cu", "quadrupole_coupling_size_MHz": 31.0, "highest_NQR_line_MHz": 15.5}, "Zn": {"Vzz_1e21_V_per_m2": 7.91, "asymmetry": 0.0, "isotope": "67Zn", "quadrupole_coupling_size_MHz": 23.3, "highest_NQR_line_MHz": 7.0}}}, "ground_state": {"method": "r²SCAN", "program": "our DFT code", "energy_above_hull_meV_per_atom": 32, "magnetic_order": "none"}, "notes_on_the_results": {"notes": ["By Löwdin's projections, Cu's d orbitals hold 9.79 electrons, and dxy + dx²−y² − (dxz + dyz)/2 − dz² is −0.03, with z along the axis of Vzz. These counts move charge from anions to cations, so they compare only between sites with like neighbours, and to about 0.03 electron. A positive imbalance makes Vzz more positive, but uneven p orbitals, which aren't counted, often outweigh it.", "At Ca, Ni and Zn, a coarser mesh of k-points may change the gradient by up to a quarter, or by 0.04 × 10²¹ V/m² where it is small."]}, "run_times": {"this_property": ["Our DFT code, r²SCAN single point with electric field gradients (4 atoms, 15,680 k-points): 35 s on 16 vCPUs (AMD EPYC).", "Our DFT code, r²SCAN single point with electric field gradients (4 atoms, 5,600 k-points): 78 s on 4 vCPUs (AMD EPYC).", "Our DFT code, r²SCAN single point (4 atoms, 3,584 k-points): 45 s on 4 vCPUs (Intel Xeon).", "Together these used 18 vCPU-minutes."]}}